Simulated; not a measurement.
{"formula": "Y4Rh3Ga16", "space_group": "P4/mmm", "property": "relaxed structure and formation energy", "method": {"name": "r²SCAN", "program": "dft", "known_error": "On alloys and other crystals with few anions or none in our tests, it missed measured formation enthalpies by 0.05 eV per atom and volumes by 1.5% on average. Its competing phases and elements may have used any of our builds. Put on one zero, their energies agreed within 0.13 meV per atom in nine of ten, but about one magnetic run in fifty ended in another state."}, "notes": ["A learned potential took the relaxation's first steps, and DFT finished it. No distortion of lower symmetry was looked for, except any that an order of spins or orbitals brings, so the crystal may be unstable against one.", "The hull is built from a list of measured and predicted phases of these elements, in the same method. Most of those were relaxed by a learned potential and then loosely by DFT, which in a few left the potential's cell as it was.", "In our tests the cohesive energies of 22 transition metals missed by 0.4 eV per atom on average, and a compound carries its elements' errors in proportion.", "The states at the Fermi level are averaged over about 0.1 eV.", "A label such as Rh1 counts that element's sites, in the structure's order.", "The formation energy is relative to hcp Y (ferromagnetic in r²SCAN, unlike the real metal; the moments lower that metal by about 40 meV per Y atom), fcc Rh and α-Ga.", "Our list of phases has no other structure of this formula, so none was compared."], "values": {"formation_energy_eV_per_atom": -0.686, "energy_above_hull_meV_per_atom": 0, "cohesive_energy_eV_per_atom": 4.09, "band_gap_eV": 0.0, "states_at_fermi_level_per_eV_per_atom": 0.16, "unenhanced_sommerfeld_coefficient_mJ_per_K2_per_mol_of_atoms": 0.38, "density_g_per_cm3": 7.16, "volume_Å3_per_atom": 17.94, "magnetic_order": "none", "dimensions_of_bonding": 3, "is_polar": false, "nearest_neighbours_Å": {"Rh–Ga": 2.48, "Ga–Ga": 2.58, "Y–Ga": 3.0}, "neighbours": {"Y": "12 Ga (4 at 3.00, 2 at 3.04 and 6 at 3.06 Å) and 1 Rh at 3.41 Å", "Rh1": "6 Ga (4 at 2.48 and 2 at 2.50 Å) [octahedron]", "Rh2": "8 Ga at 2.53 Å and 2 Y at 3.41 Å", "Ga1 and Ga3": "1 Rh at 2.48 to 2.50 Å, 4 Ga at 2.58 to 2.83 Å and 4 Y at 3.06 Å", "Ga2": "8 Ga (4 at 2.83 and 4 at 3.00 Å) and 4 Y at 3.04 Å [cuboctahedron]", "Ga4": "2 Rh at 2.53 Å, 7 Ga at 2.65 to 3.07 Å and 2 Y at 3.00 Å"}, "lowest_mixture_of_other_formulas": [{"formula": "Y2Rh3Ga9", "space_group": "Cmcm", "share_of_atoms": 0.609, "formation_energy_eV_per_atom": -0.766, "structure_is_from": "the Materials Project"}, {"formula": "Y3Ga8", "space_group": "C2/m", "share_of_atoms": 0.239, "formation_energy_eV_per_atom": -0.64, "structure_is_by_analogy": true}, {"formula": "YGa6", "space_group": "P4/nbm", "share_of_atoms": 0.152, "formation_energy_eV_per_atom": -0.345, "structure_is_from": "the Materials Project"}], "energy_above_that_mixture_meV_per_atom": -14}, "structure": {"cell": {"a": 6.089, "c": 11.126}, "sites": [["Y", "4i", 0, 0.5, 0.1934], ["Rh", "1a", 0, 0, 0], ["Rh", "2e", 0, 0.5, 0.5], ["Ga", "2g", 0, 0, 0.2244], ["Ga", "2h", 0.5, 0.5, 0.1945], ["Ga", "4j", 0.2879, 0.2879, 0], ["Ga", "8r", 0.2483, 0.2483, 0.3808]], "relaxed_in": "r²SCAN", "before_relaxation": {"source": "a guess, made by putting other elements into another crystal's structure, and relaxing or resizing it with learned potentials", "space_group": "P4/mmm", "cell": {"a": 6.106, "c": 11.096}, "sites": [["Y", "4i", 0, 0.5, 0.1904], ["Rh", "1a", 0, 0, 0], ["Rh", "2e", 0, 0.5, 0.5], ["Ga", "2g", 0, 0, 0.2263], ["Ga", "2h", 0.5, 0.5, 0.2029], ["Ga", "4j", 0.2873, 0.2873, 0], ["Ga", "8r", 0.2497, 0.2497, 0.3803]]}}, "notes_on_the_results": {"notes": ["The relaxed crystal is itself among the listed phases, one built by analogy with a form of Y₄Co₃Ga₁₆.", "No lower state came from starting with parallel spins."]}, "run_times": {"relaxation_and_ground_state": ["The learned potential PET-MAD, first guess at the structure, which DFT may not use (23 atoms): 10 s on 4 vCPUs (AMD EPYC).", "r²SCAN single point, 2 runs (23 atoms): 20 s (72 k-points, light settings) and 30 s (32 k-points, spin-polarised) on 4 vCPUs (Intel Xeon).", "r²SCAN single point, 3 runs (23 atoms): from 14 s (72 k-points, spin-polarised, light settings) to 19 s (216 k-points) on 16 vCPUs (Intel Xeon), summing to 47 s.", "r²SCAN relaxation (23 atoms, 100 k-points, 5 steps): 12 s on 16 vCPUs (AMD EPYC).", "r²SCAN single point with band energies (23 atoms, 128 k-points, bands at 78 k-points): 31 s on 16 vCPUs (Intel Xeon).", "Together these used 28 vCPU-minutes."]}}